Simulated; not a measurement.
{"formula": "KPbSnBr6", "space_group": "P-31c", "property": "electric field gradients and quadrupole couplings", "method": {"name": "r²SCAN+rVV10", "program": "dft", "known_error": "In our tests on 74 crystals, none a known magnet or with a U, 83 quadrupole couplings lay typically 10% from the measured ones, but small ones can be far off, and in four salts with nearly degenerate d orbitals Fe's Mössbauer splittings were mostly 1.6 to 3 times too large."}, "notes": ["The gradients are for atoms at rest. Vzz is the tensor's principal value of largest size. A coupling is the size of eQVzz/h, for the isotope's tabulated quadrupole moment Q (Stone, IAEA, INDC(NDS)-0833, 2021).", "Spin–orbit coupling is left out, which can move the gradients at and beside Pb and Sn. In our tests it moved some heavy elements' by next to nothing, and Bi's in Bi₂Se₃ by over half.", "We haven't compared a gradient at Pb with measurement, so the known error doesn't cover it.", "The gradients are those of the magnetic state, whose order, uneven filling of the orbitals or slight distortion can give a site a gradient or an asymmetry that the structure's symmetry forbids. Where it makes a site's atoms differ, the largest is given. An NQR line leaves out the hyperfine field of that order, which would split it.", "The remaining notes are on the crystal's structure and ground state.", "Without spin–orbit coupling, the gap in r²SCAN+rVV10 of a compound of Pb, Bi or Po can be far wider than the real one, as it is in PbTe and Bi₂Te₃.", "r²SCAN+rVV10 can choose the wrong magnetic order, or give one to a crystal that really has none."], "caution": "Some of these results are doubtful; see the notes after them.", "structure": {"cell": {"a": 7.5, "c": 13.463}, "sites": [["K", "2b", 0, 0, 0], ["Pb", "2c", "1/3", "2/3", 0.25], ["Sn", "2d", "2/3", "1/3", 0.25], ["Br", "12i", 0.0247, 0.3773, 0.6278]], "relaxed_in": "r²SCAN+rVV10", "starting_structure": "a calculated one from the Alexandria database"}, "values": {"sites": {"K": {"Vzz_1e21_V_per_m2": 0.128, "asymmetry": 0.0, "isotope": "39K", "quadrupole_coupling_size_MHz": 0.186, "highest_NQR_line_MHz": 0.093}, "Pb": {"Vzz_1e21_V_per_m2": 3.94, "asymmetry": 0.0}, "Sn": {"Vzz_1e21_V_per_m2": -0.148, "asymmetry": 0.0}, "Br": {"Vzz_1e21_V_per_m2": 21.5, "asymmetry": 0.85, "Vzz_axis": "towards a neighbouring Sn", "isotope": "79Br", "quadrupole_coupling_size_MHz": 161, "highest_NQR_line_MHz": 89.6}}}, "ground_state": {"method": "r²SCAN+rVV10", "program": "dft", "energy_above_hull_meV_per_atom": 95, "magnetic_order": "ferromagnetic", "kind_of_order_is_decided_in_this_method": false}, "notes_on_the_results": {"notes": ["By Löwdin's projections, Br's p orbital along the axis of Vzz holds 1.66 electrons, and the two across it 1.88 each on average. These counts move charge from anions to cations, so they compare only between sites with like neighbours, and to about 0.03 electron. In our tests such counts followed large changes of a gradient, but not always those of about 10%.", "Where the asymmetry is near 1, Vzz's sign and axis say little.", "The remaining notes are on the crystal's structure and ground state.", "The magnetic order is undecided, since the lowest states are too close to rank with confidence. The spins lie 7.5 Å or more apart and hardly couple, so they would be paramagnetic at all but the lowest temperatures.", "The gap depends on the order: in r²SCAN+rVV10 and on the same k-points, another state, with opposed spins and no net moment, has a gap that is 0.08 eV wider."]}, "run_times": {"this_property": ["r²SCAN+rVV10 single point with electric field gradients (18 atoms, 108 k-points, spin-polarised): 51 s on 16 vCPUs (Intel Xeon).", "r²SCAN+rVV10 single point (18 atoms, 108 k-points, spin-polarised): 54 s on 16 vCPUs (Intel Xeon).", "Together these used 28 vCPU-minutes."]}}